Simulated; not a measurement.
{"formula": "LuInO3", "space_group": "P6_3cm", "property": "lattice thermal conductivity", "of": {"temperature_K": 300}, "method": {"name": "the phonons' Boltzmann equation with three-phonon, four-phonon and isotope scattering, and wave-like tunnelling between branches, on forces from r²SCAN", "program": "The DFT code, phono3py 4.13 and FourPhonon 1.3, with our own scripts for the force constants", "known_error": "In our test of r²SCAN near 300 K on 44 crystals that are bonded in three dimensions, it lay typically 13% above single crystals' measured values and 50% above polycrystals', and one in ten was off by a factor of 2."}, "notes": ["The crystal is taken as perfectly ordered, and any mixing of its elements on one kind of site, as in a solid solution, would usually lower the conductivity, and greatly if their masses differ widely.", "The conductivity is a mean over directions, for the perfect lattice as it is at 0 K, whether or not that survives to this temperature.", "The force constants were fitted to the forces in 48 randomly displaced supercells, with Born charges found by perturbation theory with r²SCAN.", "The strongest bonds set the cubic forces' share, which says little of a loosely held atom.", "The carriers' medians are weighted by the heat that each mode carries, and that of the free path needn't be the product of the other two. These medians follow whichever modes still carry the heat, so more scattering can raise them.", "Branches are counted from the lowest at each wavevector.", "The phonons' mesh has 147 wavevectors, and a listed mode's share of the heat is that of all its equivalent wavevectors together. The modes nearest Γ also stand for the longer waves that the mesh misses, so their shares, and those of the lowest frequencies, depend on the mesh.", "Tunnelling between branches is in the conductivity, and is left out of the shares of the heat and of the medians.", "The grains' walls are taken to scatter every phonon.", "An element's sites are numbered in the order in which the structure lists them.", "Wavevectors q are in the reciprocal axes of the conventional cell.", "The remaining notes are on the crystal's structure and ground state.", "The gap of an oxide of Zn, Cd, In or tetravalent Sn in r²SCAN is often half the real one."], "caution": "The crystal's structure or ground state is in some doubt; see the notes after the results.", "values": {"conductivity_W_per_m_K": 9.4, "conductivity_by_axis_W_per_m_K": {"a": 8.8, "b": 8.8, "c": 11}, "isotopically_pure_conductivity_W_per_m_K": 9.4, "conductivity_in_100_nm_grains_W_per_m_K": 4.8, "frequency_below_which_heat_is_carried_in_100_nm_grains_cm-1": {"50%": 70, "90%": 152}, "percent_of_heat_by_the_lowest_three_branches_in_100_nm_grains": 48, "lattice_thermal_diffusivity_mm2_per_s": 3.8, "isochoric_heat_capacity_MJ_per_m3_K": 2.46, "heat_carriers": {"median_free_path_nm": 110, "median_speed_km_per_s": 2.7, "median_lifetime_ps": 28, "percent_of_heat_capacity_that_carries_half_the_heat": 0.56}, "frequency_below_which_heat_is_carried_cm-1": {"50%": 50, "90%": 122}, "percent_of_heat_by_frequency_cm-1": {"0 to 40": 36, "40 to 60": 25, "60 to 80": 19, "80 to 100": 7, "100 to 120": 3, "120 to 140": 4, "140 to 160": 2, "over 160": 4}, "percent_of_heat_by_branch": {"1": 24, "2": 28, "3": 12, "4": 5, "5": 14, "6": 3, "7 to 90": 15}, "modes_that_carry_the_most_heat": [{"branch": 2, "at": "q = (1/7, 0, 0)", "equivalent_wavevectors": 6, "frequency_cm-1": 26, "speed_km_per_s": 2.9, "lifetime_ps": 150, "percent_of_heat": 9.9}, {"branch": 5, "at": "q = (1/7, 0, 1/3)", "equivalent_wavevectors": 12, "frequency_cm-1": 70, "speed_km_per_s": 5.0, "lifetime_ps": 24, "percent_of_heat": 9.0}, {"branch": 3, "at": "q = (1/7, 0, 0)", "equivalent_wavevectors": 6, "frequency_cm-1": 47, "speed_km_per_s": 5.0, "lifetime_ps": 38, "percent_of_heat": 7.6}, {"branch": 1, "at": "q = (1/7, 0, 1/3)", "equivalent_wavevectors": 12, "frequency_cm-1": 35, "speed_km_per_s": 2.6, "lifetime_ps": 55, "percent_of_heat": 5.8}, {"branch": 2, "at": "q = (1/7, 0, 1/3)", "equivalent_wavevectors": 12, "frequency_cm-1": 37, "speed_km_per_s": 2.8, "lifetime_ps": 40, "percent_of_heat": 4.8}, {"branch": 1, "at": "q = (0, 0, 1/3)", "equivalent_wavevectors": 2, "frequency_cm-1": 26, "speed_km_per_s": 2.8, "lifetime_ps": 190, "percent_of_heat": 4.7}, {"branch": 2, "at": "q = (0, 0, 1/3)", "equivalent_wavevectors": 2, "frequency_cm-1": 26, "speed_km_per_s": 2.8, "lifetime_ps": 190, "percent_of_heat": 4.7}, {"branch": 1, "at": "q = (1/7, 0, 0)", "equivalent_wavevectors": 6, "frequency_cm-1": 23, "speed_km_per_s": 2.6, "lifetime_ps": 82, "percent_of_heat": 4.5}], "heat_capacity_weighted_anharmonic_linewidth_percent_of_frequency": 2.1, "cubic_forces_at_classical_thermal_displacements_percent_of_harmonic": 16, "four_phonon_percent_of_heat_carrying_phonons_scattering": 4, "tunnelling_percent_of_conductivity": 5}, "structure": {"cell": {"a": 6.202, "c": 12.189}, "sites": [["Lu", "2a", 0, 0, 0], ["Lu", "4b", "1/3", "2/3", 0.0359], ["In", "6c", 0.3333, 0, 0.2699], ["O", "2a", 0, 0, 0.3065], ["O", "4b", "1/3", "2/3", 0.2372], ["O", "6c", 0.3027, 0, 0.0972], ["O", "6c", 0.367, 0, 0.4402]], "relaxed_in": "r²SCAN", "starting_structure": "a calculated one from the Alexandria database"}, "ground_state": {"method": "r²SCAN", "program": "dft", "energy_above_hull_meV_per_atom": 33, "magnetic_order": "none"}, "notes_on_the_results": {"notes": ["The conductivity would be 4% higher without four-phonon scattering, and unchanged in the relaxation-time approximation.", "Our own correction for the longest sound waves, which phono3py's mesh samples poorly, gives 21% of the conductivity.", "Tunnelling isn't calculated again for the mean values without four-phonon scattering, with one isotope of each element and in grains, but is held at 0.48 W/(m K).", "By the fitted force constants, the lowest optical mode at Γ is 61 cm⁻¹, moving the atoms mostly perpendicular to c, with 83% of its kinetic energy on Lu (55% on Lu2 and 27% on Lu1); and the lowest mode of the waves that double the cell, at A, is 38 cm⁻¹, moving the atoms mostly perpendicular to c, with 58% of its kinetic energy on Lu (39% on Lu2 and 19% on Lu1), 30% on In and 12% on O. Under 40 cm⁻¹ the fit can be off by tens of cm⁻¹, and can hide a weak instability.", "A separate calculation of its harmonic spectrum, by frozen waves, found no imaginary mode at its own wavevectors.", "The remaining notes are on the crystal's structure and ground state.", "Learned potentials relaxed some other structures of this formula and put them higher, and DFT didn't calculate them, so one may still be lower."]}, "run_times": {"this_property": ["Drawing of randomly displaced supercells: 3 s on 4 vCPUs (AMD EPYC).", "r²SCAN single point, 46 runs: from 15 s (90 atoms, 4 k-points) to 78 s (150 atoms, 6 k-points) on 16 vCPUs (AMD EPYC), summing to 21 min.", "r²SCAN single point, 6 runs: from 30 s (90 atoms, 2 k-points) to 49 s (120 atoms, 1 k-point) on 4 vCPUs (AMD EPYC), summing to 4.3 min.", "r²SCAN DFPT permittivity and Born charges with their ground state (30 atoms, 75 k-points, further k-points of its own for the field's response): 53 s on 16 vCPUs (AMD EPYC).", "phono3py and FourPhonon, phonon Boltzmann transport with three-phonon scattering and randomly sampled four-phonon processes, after a fit of force constants to given forces (30 atoms, 147 three-phonon q-points): 4.8 min on 16 vCPUs (Intel Xeon).", "Together these used 7.4 vCPU-hours."]}}